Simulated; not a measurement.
{"formula": "FeCu6Zn3", "space_group": "P2_1/m", "property": "relaxed structure and formation energy", "method": {"name": "r²SCAN", "program": "dft", "known_error": "On magnetic metals in our tests, it missed measured formation enthalpies by 0.08 eV per atom and volumes by 2% on average. Its competing phases and elements may have used any of our builds. Put on one zero, their energies agreed within 0.13 meV per atom in nine of ten, but about one magnetic run in fifty ended in another state."}, "notes": ["A learned potential took the relaxation's first steps, and DFT finished it. No distortion of lower symmetry was looked for, except any that an order of spins or orbitals brings, so the crystal may be unstable against one.", "The hull is built from a list of measured and predicted phases of these elements, in the same method. Most of those were relaxed by a learned potential and then loosely by DFT, which in a few left the potential's cell as it was.", "In our tests the cohesive energies of 22 transition metals missed by 0.4 eV per atom on average, and a compound carries its elements' errors in proportion.", "The states at the Fermi level are averaged over about 0.1 eV.", "A label such as Cu1 counts that element's sites, in the structure's order.", "The formation energy is relative to ferromagnetic bcc Fe, fcc Cu and hcp Zn.", "Our list of phases has no other structure of this formula, so none was compared.", "r²SCAN puts the magnetic metals Cr, Fe and Co too low in energy beside many of their compounds, so one that has been made can seem unstable, most of all where that element is among its competing phases. In our tests, the formation energies of CoSb, Co₂P, Zr₂Co, HfCo₂, FeGe, FeSi and Cr₃Si lay about 0.1 to 0.2 eV per atom above measured ones, but those of Pt's alloys with Cr or Fe (CrPt₃, FePt, FePt₃ and Fe₃Pt) lay about as far below.", "r²SCAN can give a metal moments that are too large, or that the real one lacks, and can choose the wrong order."], "caution": "Some of these results are doubtful; see the notes after them.", "structure": {"cell": {"a": 6.84, "b": 4.196, "c": 8.889, "beta": 108.35}, "sites": [["Fe", "2e", 0.0957, 0.25, 0.0618], ["Cu", "2e", 0.099, 0.25, 0.5648], ["Cu", "2e", 0.3025, 0.25, 0.3658], ["Cu", "2e", 0.4977, 0.25, 0.1661], ["Cu", "2e", 0.4986, 0.25, 0.6677], ["Cu", "2e", 0.6953, 0.25, 0.9626], ["Cu", "2e", 0.89, 0.25, 0.7637], ["Zn", "2e", 0.3007, 0.25, 0.8671], ["Zn", "2e", 0.6964, 0.25, 0.4664], ["Zn", "2e", 0.908, 0.25, 0.2654]], "relaxed_in": "r²SCAN", "before_relaxation": {"source": "a calculated one from the Alexandria database", "space_group": "P2_1/m", "cell": {"a": 6.909, "b": 4.241, "c": 9.043, "beta": 108.68}, "sites": [["Fe", "2e", 0.0923, 0.25, 0.0606], ["Cu", "2e", 0.1003, 0.25, 0.5663], ["Cu", "2e", 0.2994, 0.25, 0.3633], ["Cu", "2e", 0.495, 0.25, 0.166], ["Cu", "2e", 0.4997, 0.25, 0.6684], ["Cu", "2e", 0.7, 0.25, 0.9635], ["Cu", "2e", 0.894, 0.25, 0.7672], ["Zn", "2e", 0.3035, 0.25, 0.8694], ["Zn", "2e", 0.6954, 0.25, 0.4681], ["Zn", "2e", 0.907, 0.25, 0.2666]]}}, "values": {"formation_energy_eV_per_atom": -0.021, "energy_above_hull_meV_per_atom": 57, "cohesive_energy_eV_per_atom": 3.27, "band_gap_eV": 0.0, "states_at_fermi_level_per_eV_per_atom": 0.34, "unenhanced_sommerfeld_coefficient_mJ_per_K2_per_mol_of_atoms": 0.79, "density_g_per_cm3": 8.69, "volume_Å3_per_atom": 12.11, "magnetic_order": "antiferromagnetic", "kind_of_order_is_decided_in_this_method": false, "net_moment_μB_per_formula_unit": 0.0, "dimensions_of_bonding": 3, "is_polar": false, "nearest_neighbours_Å": {"Cu–Cu": 2.53, "Fe–Zn": 2.53, "Cu–Zn": 2.55}, "neighbours": {"Fe": "2 Zn at 2.53 and 2.55 Å, 2 Fe at 2.53 Å and 8 Cu at 2.58 to 2.63 Å [anticuboctahedron]", "Cu1": "5 Cu (3 at 2.57 and 2 at 2.60 Å) and 7 Zn at 2.57 to 2.61 Å [anticuboctahedron]", "Cu2": "7 Cu at 2.54 to 2.59 Å, 4 Zn (2 at 2.56 and 2 at 2.57 Å) and 1 Fe at 2.63 Å [anticuboctahedron]", "Cu3": "6 Cu at 2.54 to 2.58 Å, 5 Zn at 2.57 to 2.66 Å and 1 Fe at 2.61 Å [anticuboctahedron]", "Cu4": "8 Cu at 2.54 to 2.60 Å and 4 Zn (1 at 2.55, 1 at 2.56 and 2 at 2.57 Å) [anticuboctahedron]", "Cu5 and Cu6": "5 Cu at 2.53 to 2.60 Å, 4 Zn at 2.56 to 2.67 Å and 3 Fe at 2.58 to 2.60 Å [anticuboctahedron]", "Zn1": "9 Cu at 2.55 to 2.67 Å, 1 Fe at 2.55 Å and 2 Zn at 2.60 Å [anticuboctahedron]", "Zn2": "11 Cu at 2.56 to 2.61 Å and 1 Zn at 2.63 Å [anticuboctahedron]", "Zn3": "1 Fe at 2.53 Å, 8 Cu at 2.56 to 2.66 Å and 3 Zn (2 at 2.60 and 1 at 2.63 Å) [anticuboctahedron]"}, "lowest_mixture_of_other_formulas": [{"formula": "Cu3Zn", "space_group": "Pm-3m", "share_of_atoms": 0.695, "formation_energy_eV_per_atom": -0.076, "structure_is_by_analogy": true}, {"formula": "Cu5Zn8", "space_group": "I-43m", "share_of_atoms": 0.205, "formation_energy_eV_per_atom": -0.126, "structure_is_from": "the Materials Project"}, {"formula": "Fe", "share_of_atoms": 0.1}], "energy_above_that_mixture_meV_per_atom": 57}, "notes_on_the_results": {"notes": ["The magnetic order is undecided, since the lowest states are too close to rank with confidence."]}, "run_times": {"relaxation_and_ground_state": ["The learned potential PET-OMat, first guess at the structure, which DFT may not use (20 atoms): 12 s on 4 vCPUs (AMD EPYC).", "r²SCAN single point (20 atoms, 36 k-points, spin-polarised): 66 s on 4 vCPUs (Intel Xeon).", "r²SCAN single point, 19 runs: from 28 s (20 atoms, 192 k-points, light settings) to 5.3 min (80 atoms, 50 k-points, spin-polarised, light settings) on 16 vCPUs (Intel Xeon), summing to 31 min.", "r²SCAN relaxation, 6 runs (spin-polarised): from 2.1 min (20 atoms, 144 k-points, 6 steps) to 6.0 min (40 atoms, 84 k-points, 8 steps) on 16 vCPUs (Intel Xeon), summing to 17 min.", "r²SCAN single point with band energies (40 atoms, 192 k-points, bands at 150 k-points, spin-polarised): 7.8 min on 16 vCPUs (Intel Xeon).", "Together these used 15 vCPU-hours."]}}